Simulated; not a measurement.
{"formula": "WMo14Al", "space_group": "P4/mmm", "property": "electric field gradients and quadrupole couplings", "method": {"name": "r²SCAN", "program": "dft", "known_error": "In our tests on 74 crystals, 83 quadrupole couplings of various elements lay typically 10% from the measured ones, and within 25% four times in five, though small ones can be far off."}, "notes": ["The gradients are for atoms at rest. Vzz is the tensor's principal value of largest size. A coupling is the size of eQVzz/h, for the isotope's tabulated quadrupole moment Q (Stone, IAEA, INDC(NDS)-0833, 2021). A site's number counts its element's sites in the structure's order.", "Spin–orbit coupling is left out, which can move the gradients at and beside W. In our tests it moved some heavy elements' by next to nothing, and Bi's in Bi₂Se₃ by over half.", "We haven't compared a gradient at W with measurement, so the known error doesn't cover it."], "caution": "Some of these results are doubtful; see the notes after them.", "values": {"sites": {"W": {"Vzz_1e21_V_per_m2": -3.24, "asymmetry": 0.0}, "Mo1": {"Vzz_1e21_V_per_m2": null}, "Mo2": {"Vzz_1e21_V_per_m2": 2.55, "asymmetry": 0.0, "isotope": "95Mo", "quadrupole_coupling_size_MHz": 1.36, "highest_NQR_line_MHz": 0.407}, "Mo3": {"Vzz_1e21_V_per_m2": null}, "Mo4": {"Vzz_1e21_V_per_m2": 2.62, "asymmetry": 0.0, "isotope": "95Mo", "quadrupole_coupling_size_MHz": 1.4, "highest_NQR_line_MHz": 0.419}, "Mo5": {"Vzz_1e21_V_per_m2": -1.04, "asymmetry": 0.89, "isotope": "95Mo", "quadrupole_coupling_size_MHz": 0.551, "highest_NQR_line_MHz": 0.148}, "Al": {"Vzz_1e21_V_per_m2": -0.06, "asymmetry": 0.0, "Vzz_axis": "along c", "isotope": "27Al", "quadrupole_coupling_size_MHz": 0.23, "highest_NQR_line_MHz": 0.069}}}, "structure": {"cell": {"a": 6.291, "c": 6.297}, "sites": [["W", "1a", 0, 0, 0], ["Mo", "1b", 0, 0, 0.5], ["Mo", "1d", 0.5, 0.5, 0.5], ["Mo", "2e", 0, 0.5, 0.5], ["Mo", "2f", 0, 0.5, 0], ["Mo", "8r", 0.2483, 0.2483, 0.2522], ["Al", "1c", 0.5, 0.5, 0]], "relaxed_in": "r²SCAN", "starting_structure": "a calculated one from the Alexandria database"}, "ground_state": {"method": "r²SCAN", "program": "dft", "energy_above_hull_meV_per_atom": 42, "magnetic_order": "none"}, "notes_on_the_results": {"notes": ["In 10²¹ V/m², Vzz comes out as +0.17 (asymmetry 0.00) at Mo1 and −1.27 (asymmetry 0.43) at Mo3. That isn't given as a value, since it changes much with the k-points.", "At Al, a coarser mesh of k-points changes the gradient by 13%.", "By Löwdin's projections, Al's p orbital along the axis of Vzz holds 0.83 electrons, and the two across it 0.83 each on average. These counts move charge from anions to cations, so they compare only between sites with like neighbours, and to about 0.03 electron. In our tests an imbalance of under 0.2 electron followed the gradient poorly.", "At W, Mo2, Mo4 and Mo5, a coarser mesh of k-points may change the gradient by up to a quarter, or by 0.04 × 10²¹ V/m² where it is small.", "Where the asymmetry is near 1, Vzz's sign and axis say little."]}, "run_times": {"this_property": ["r²SCAN single point with electric field gradients (16 atoms, 686 k-points): 11 s on 16 vCPUs (AMD EPYC).", "r²SCAN single point with electric field gradients (16 atoms, 360 k-points): 38 s on 4 vCPUs (Intel Xeon).", "r²SCAN single point (16 atoms, 864 k-points): 34 s on 16 vCPUs (Intel Xeon).", "Together these used 15 vCPU-minutes."]}}